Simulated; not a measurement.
{"material": "amorphous Ta₂O₅ on Ge", "family": "amorphous insulators on silicon, germanium and other cubic channels", "design": {"channel": "Ge", "host": "Ta", "guest": "Ta", "share": 0.5, "nitrogen": 0}, "what": "one periodic stack of amorphous Ta₂O₅ and Ge(001), with two interfaces", "formula": "Ta34Ge88O101", "method": "A stack is periodic, with two abrupt interfaces on Ge(001), and has no native oxide, interlayer, hydrogen or fixed charge. The insulator has just enough extra anions to take the electrons of the faces' cut bonds. The insulator was melted and quenched between the faces by the learned potential PET-MAD, with every mass set to 25 u, under restraints that keep the channel whole, its back bonds free of anions, the anions apart and the film unpolarised. Then r²SCAN relaxed it for up to about eight steps at one k-point, with the channel's inner planes held, and lined up the two sides by the potentials at their atoms. The insulator's edges are medians over 6 cells of the glass alone, which PET-MAD quenched and r²SCAN relaxed. They are from PBE0 with 1/ε∞ of exact exchange, in one snapshot of PET-MAD's zero-point and 300 K vibrations. The channel's edges are HSE06's at r²SCAN's lattice, with the valence edge raised as spin–orbit coupling raises r²SCAN's. The code is our DFT code, but for the channel's lattice and spin–orbit shift and the glass's ε∞, which are VASP's.", "check_against_measurements": {"summary": "This method failed its check, against internal photoemission from one group on 12 channels and photoemission from seven groups on silicon. Between channels, a change in the insulator's conduction edge over the channel's valence edge was 0.68 eV off (root mean square), where 0.5 was allowed and predicting no change gives 0.70. A change of insulator was 0.69 eV off for electrons, against 0.64, and 0.87 for holes, against 0.92. Without silica, both were about twice as far off as predicting no change. Against internal photoemission, the conduction edges of insulators other than silica lay 0.5 eV too low on silicon, on average, and 0.5 eV too high on germanium. Barriers for holes were 0.7 eV too high on average, and Al₂O₃'s and HfO₂'s on silicon 0.9 to 2.3 eV too high. Nine of the alloy channels weren't compared, SiGe among them. The channel's gap, which the barrier for electrons subtracts, is unchecked, as are the density, the permittivity and the bonds.", "properties": {}}, "caveats": ["The potential feels no long-range field, and it sets where the ions near the interface end up, and so the interface's dipole. Melting eight pairs again in r²SCAN moved their mean barriers by up to 0.7 eV, and the standard errors leave that out.", "A stack has a gap if r²SCAN gives it over 0.3 eV at its one k-point. The others are averaged in, and the mean is unsound if they are the majority.", "By our own rule, a cell is partly crystallised if its cations' strongest Bragg peak is over half a perfect crystal's. Glassy ones have 0.15 to 0.4 of it, and some lie between.", "The hybrid's gaps of these glasses can miss those of real films by about 2 eV either way. Silica's is 9.9 eV against a measured 8.9 (Afanas'ev and Stesmans, 2000)."], "this_stack": {"electron_barrier_ev": 2.142, "hole_barrier_ev": 2.919, "r2scan_gap_at_one_k_point_ev": 0.443}, "mean_of_all_stacks": {"electron_barrier_ev": 1.592, "hole_barrier_ev": 3.469, "percent_with_a_gap": 100.0}, "partly_crystallised": false, "strongest_bragg_peak_of_the_cations": 0.234, "mean_atom_of_the_channel_faces": {"bonds_to_insulator_anions": 2.0, "bonds_to_insulator_cations": 0.0, "bonds_along_the_face": 0.0, "share_with_under_four_bonds": 0.062}, "largest_force_left_ev_angstrom": 0.051, "quench_ps": 13.8, "structure_from_learned_potential": {"lattice_angstrom": [[11.361, 0.0, 0.0], [0.0, 11.361, 0.0], [0.0, 0.0, 32.031]], "sites_fractional": [["Ge", 0.0153, 0.0212, 0.4453], ["Ge", 0.2366, 0.2181, 0.4435], ["Ge", 0.0348, 0.5395, 0.444], ["Ge", 0.246, 0.75, 0.4495], ["Ge", 0.5148, 0.9798, 0.4398], ["Ge", 0.7155, 0.2062, 0.4556], ["Ge", 0.4951, 0.5228, 0.4461], ["Ge", 0.7202, 0.7183, 0.4707], ["Ge", 0.1329, 0.3789, 0.4025], ["Ge", 0.374, 0.1058, 0.399], ["Ge", 0.1164, 0.8683, 0.4003], ["Ge", 0.3745, 0.6387, 0.3969], ["Ge", 0.6198, 0.3708, 0.4081], ["Ge", 0.8686, 0.1279, 0.4031], ["Ge", 0.6467, 0.8485, 0.401], ["Ge", 0.8661, 0.6405, 0.4059], ["Ge", 0.9991, 0.2541, 0.3581], ["Ge", 0.2424, 0.9924, 0.355], ["Ge", 0.9919, 0.7473, 0.3554], ["Ge", 0.2535, 0.5016, 0.3556], ["Ge", 0.4985, 0.2474, 0.3584], ["Ge", 0.7498, 0.9977, 0.3568], ["Ge", 0.5052, 0.7546, 0.3539], ["Ge", 0.751, 0.4971, 0.3604], ["Ge", 0.125, 0.125, 0.3103], ["Ge", 0.375, 0.375, 0.3103], ["Ge", 0.125, 0.625, 0.3103], ["Ge", 0.375, 0.875, 0.3103], ["Ge", 0.625, 0.125, 0.3103], ["Ge", 0.875, 0.375, 0.3103], ["Ge", 0.625, 0.625, 0.3103], ["Ge", 0.875, 0.875, 0.3103], ["Ge", 0.0, 0.0, 0.266], ["Ge", 0.25, 0.25, 0.266], ["Ge", 0.0, 0.5, 0.266], ["Ge", 0.25, 0.75, 0.266], ["Ge", 0.5, 0.0, 0.266], ["Ge", 0.75, 0.25, 0.266], ["Ge", 0.5, 0.5, 0.266], ["Ge", 0.75, 0.75, 0.266], ["Ge", 0.125, 0.375, 0.2217], ["Ge", 0.375, 0.125, 0.2217], ["Ge", 0.125, 0.875, 0.2217], ["Ge", 0.375, 0.625, 0.2217], ["Ge", 0.625, 0.375, 0.2217], ["Ge", 0.875, 0.125, 0.2217], ["Ge", 0.625, 0.875, 0.2217], ["Ge", 0.875, 0.625, 0.2217], ["Ge", 0.0, 0.25, 0.1773], ["Ge", 0.25, 0.0, 0.1773], ["Ge", 0.0, 0.75, 0.1773], ["Ge", 0.25, 0.5, 0.1773], ["Ge", 0.5, 0.25, 0.1773], ["Ge", 0.75, 0.0, 0.1773], ["Ge", 0.5, 0.75, 0.1773], ["Ge", 0.75, 0.5, 0.1773], ["Ge", 0.125, 0.125, 0.133], ["Ge", 0.375, 0.375, 0.133], ["Ge", 0.125, 0.625, 0.133], ["Ge", 0.375, 0.875, 0.133], ["Ge", 0.625, 0.125, 0.133], ["Ge", 0.875, 0.375, 0.133], ["Ge", 0.625, 0.625, 0.133], ["Ge", 0.875, 0.875, 0.133], ["Ge", 0.0039, 0.0008, 0.0869], ["Ge", 0.2497, 0.2517, 0.0872], ["Ge", 0.9972, 0.5025, 0.0877], ["Ge", 0.2508, 0.7512, 0.0883], ["Ge", 0.4942, 0.0079, 0.0934], ["Ge", 0.7509, 0.2556, 0.0904], ["Ge", 0.501, 0.4995, 0.0878], ["Ge", 0.7524, 0.7509, 0.0889], ["Ge", 0.1264, 0.3794, 0.0439], ["Ge", 0.3866, 0.1311, 0.046], ["Ge", 0.1362, 0.8817, 0.0417], ["Ge", 0.377, 0.6259, 0.0449], ["Ge", 0.6372, 0.3846, 0.0449], ["Ge", 0.8816, 0.1388, 0.0475], ["Ge", 0.6256, 0.8907, 0.0543], ["Ge", 0.8774, 0.6337, 0.0421], ["Ge", 0.9803, 0.2786, 0.9998], ["Ge", 0.2964, 0.9844, 0.0005], ["Ge", 0.0309, 0.7341, 0.0001], ["Ge", 0.2356, 0.5187, 0.0008], ["Ge", 0.5388, 0.2331, 0.005], ["Ge", 0.7368, 0.0265, 0.0115], ["Ge", 0.4965, 0.7775, 0.012], ["Ge", 0.7675, 0.4966, 0.9962], ["Ta", 0.0831, 0.7394, 0.5798], ["O", 0.8643, 0.017, 0.808], ["Ta", 0.866, 0.8837, 0.9263], ["O", 0.67, 0.1232, 0.8369], ["O", 0.0363, 0.4107, 0.5997], ["O", 0.2942, 0.9131, 0.7636], ["O", 0.3888, 0.5344, 0.5672], ["O", 0.5098, 0.9779, 0.791], ["O", 0.9976, 0.64, 0.5502], ["O", 0.315, 0.3989, 0.8128], ["O", 0.1099, 0.2528, 0.7979], ["O", 0.3892, 0.4735, 0.4835], ["O", 0.9793, 0.9169, 0.8819], ["Ta", 0.9717, 0.3116, 0.8944], ["Ta", 0.7513, 0.3893, 0.6082], ["Ta", 0.1157, 0.471, 0.6441], ["Ta", 0.4936, 0.6726, 0.6925], ["O", 0.853, 0.0996, 0.6762], ["O", 0.5956, 0.1087, 0.4511], ["O", 0.8812, 0.3926, 0.9875], ["O", 0.7707, 0.0226, 0.9097], ["O", 0.3517, 0.712, 0.7217], ["Ta", 0.8937, 0.7867, 0.7419], ["O", 0.7712, 0.2784, 0.905], ["Ta", 0.2287, 0.7549, 0.7649], ["O", 0.2068, 0.1207, 0.8693], ["O", 0.8357, 0.3374, 0.6625], ["O", 0.1191, 0.3456, 0.8744], ["Ta", 0.182, 0.1478, 0.6729], ["O", 0.8356, 0.435, 0.5622], ["O", 0.5019, 0.1648, 0.5389], ["O", 0.5329, 0.3303, 0.7584], ["O", 0.2387, 0.1237, 0.7277], ["O", 0.2821, 0.0593, 0.9517], ["Ta", 0.613, 0.6687, 0.923], ["Ta", 0.9103, 0.9564, 0.642], ["O", 0.645, 0.1298, 0.9831], ["O", 0.9914, 0.2516, 0.533], ["O", 0.2419, 0.7207, 0.5528], ["O", 0.1575, 0.6229, 0.4691], ["O", 0.129, 0.3009, 0.6684], ["Ta", 0.9972, 0.4094, 0.5392], ["O", 0.7533, 0.9163, 0.6354], ["O", 0.3529, 0.5313, 0.8792], ["O", 0.9783, 0.8215, 0.6192], ["O", 0.2845, 0.4466, 0.9563], ["Ta", 0.4229, 0.4305, 0.6142], ["O", 0.9622, 0.4631, 0.484], ["O", 0.1695, 0.1455, 0.5641], ["O", 0.5566, 0.7933, 0.6607], ["O", 0.0094, 0.239, 0.9472], ["Ta", 0.3282, 0.1747, 0.5457], ["O", 0.5929, 0.4204, 0.6006], ["O", 0.7341, 0.2275, 0.5953], ["O", 0.2407, 0.8755, 0.4824], ["O", 0.7606, 0.7697, 0.9162], ["O", 0.335, 0.0043, 0.5474], ["O", 0.9257, 0.7846, 0.8021], ["O", 0.7262, 0.5312, 0.9453], ["O", 0.9887, 0.7933, 0.9522], ["O", 0.931, 0.2087, 0.8508], ["O", 0.3008, 0.24, 0.4935], ["O", 0.705, 0.1107, 0.7501], ["O", 0.5133, 0.7724, 0.8931], ["O", 0.4702, 0.565, 0.6526], ["O", 0.6111, 0.7324, 0.9792], ["O", 0.6345, 0.2193, 0.6816], ["O", 0.3985, 0.8743, 0.985], ["O", 0.1233, 0.1249, 0.4625], ["Ta", 0.0321, 0.0595, 0.5466], ["Ta", 0.3699, 0.0563, 0.7597], ["O", 0.3496, 0.2757, 0.8889], ["O", 0.2344, 0.6034, 0.7889], ["O", 0.838, 0.6409, 0.7252], ["Ta", 0.3663, 0.5566, 0.8229], ["O", 0.7197, 0.4076, 0.8192], ["O", 0.9252, 0.0526, 0.5899], ["O", 0.7624, 0.4023, 0.7332], ["O", 0.4974, 0.5561, 0.9406], ["O", 0.4452, 0.3137, 0.6576], ["O", 0.7703, 0.5398, 0.6442], ["Ta", 0.2379, 0.2671, 0.8346], ["O", 0.6731, 0.9636, 0.5587], ["O", 0.472, 0.3068, 0.9639], ["O", 0.5172, 0.1179, 0.9089], ["O", 0.0802, 0.76, 0.7426], ["O", 0.0797, 0.0221, 0.7941], ["O", 0.6966, 0.717, 0.5852], ["O", 0.3851, 0.9631, 0.8684], ["Ta", 0.2925, 0.5645, 0.5218], ["O", 0.3562, 0.3015, 0.5821], ["O", 0.9248, 0.8877, 0.6997], ["Ta", 0.9741, 0.154, 0.7965], ["O", 0.3218, 0.1161, 0.6448], ["O", 0.3446, 0.1609, 0.8047], ["Ta", 0.7813, 0.2096, 0.7061], ["Ta", 0.6974, 0.9945, 0.7912], ["O", 0.6115, 0.6036, 0.4706], ["Ta", 0.4895, 0.858, 0.8412], ["O", 0.6718, 0.5943, 0.8726], ["Ta", 0.6246, 0.8414, 0.6018], ["Ta", 0.8448, 0.4964, 0.6922], ["O", 0.7331, 0.1893, 0.5104], ["Ta", 0.4886, 0.1556, 0.6603], ["O", 0.4668, 0.071, 0.7123], ["Ta", 0.7209, 0.4387, 0.876], ["O", 0.1632, 0.8093, 0.8218], ["O", 0.7494, 0.8634, 0.7575], ["O", 0.4039, 0.7368, 0.8149], ["O", 0.9096, 0.2209, 0.7502], ["O", 0.4853, 0.9129, 0.4888], ["Ta", 0.6496, 0.1241, 0.5582], ["O", 0.5205, 0.5322, 0.8074], ["O", 0.1656, 0.46, 0.5319], ["O", 0.1323, 0.6251, 0.9837], ["O", 0.0086, 0.4994, 0.6906], ["O", 0.473, 0.8188, 0.5716], ["O", 0.5545, 0.0849, 0.6145], ["O", 0.5905, 0.5858, 0.7293], ["Ta", 0.6748, 0.1442, 0.8928], ["Ta", 0.369, 0.8539, 0.5266], ["O", 0.0909, 0.9092, 0.5568], ["O", 0.118, 0.6307, 0.6255], ["O", 0.8951, 0.454, 0.8863], ["Ta", 0.346, 0.1003, 0.8997], ["O", 0.8328, 0.9382, 0.9818], ["O", 0.3681, 0.6986, 0.4899], ["Ta", 0.6228, 0.4491, 0.7686], ["O", 0.5694, 0.3777, 0.8906], ["O", 0.9547, 0.008, 0.4959], ["O", 0.0726, 0.0376, 0.6583], ["Ta", 0.4209, 0.4159, 0.9213], ["O", 0.2775, 0.4657, 0.6423], ["O", 0.6528, 0.8787, 0.8372], ["Ta", 0.0254, 0.8928, 0.8265]]}, "structure_after_r2scan": {"lattice_angstrom": [[11.361, 0.0, 0.0], [0.0, 11.361, 0.0], [0.0, 0.0, 32.031]], "sites_fractional": [["Ge", 0.0118, 0.015, 0.4398], ["Ge", 0.2331, 0.2155, 0.4392], ["Ge", 0.0258, 0.5323, 0.4398], ["Ge", 0.2405, 0.7417, 0.4457], ["Ge", 0.508, 0.9753, 0.437], ["Ge", 0.7117, 0.1996, 0.4515], ["Ge", 0.4896, 0.5195, 0.4427], ["Ge", 0.7148, 0.7124, 0.4697], ["Ge", 0.13, 0.3768, 0.3998], ["Ge", 0.3712, 0.1045, 0.3962], ["Ge", 0.1138, 0.8639, 0.397], ["Ge", 0.3718, 0.6349, 0.3937], ["Ge", 0.6169, 0.3686, 0.4063], ["Ge", 0.8658, 0.125, 0.3997], ["Ge", 0.6459, 0.8453, 0.4005], ["Ge", 0.861, 0.6379, 0.4038], ["Ge", 0.9976, 0.2518, 0.3567], ["Ge", 0.2399, 0.9896, 0.3537], ["Ge", 0.9884, 0.7424, 0.3541], ["Ge", 0.251, 0.4991, 0.3538], ["Ge", 0.4975, 0.2453, 0.3573], ["Ge", 0.7455, 0.9937, 0.3559], ["Ge", 0.5048, 0.7539, 0.3534], ["Ge", 0.7485, 0.4955, 0.3594], ["Ge", 0.125, 0.125, 0.3103], ["Ge", 0.375, 0.375, 0.3103], ["Ge", 0.125, 0.625, 0.3103], ["Ge", 0.375, 0.875, 0.3103], ["Ge", 0.625, 0.125, 0.3103], ["Ge", 0.875, 0.375, 0.3103], ["Ge", 0.625, 0.625, 0.3103], ["Ge", 0.875, 0.875, 0.3103], ["Ge", 0.0, 0.0, 0.266], ["Ge", 0.25, 0.25, 0.266], ["Ge", 0.0, 0.5, 0.266], ["Ge", 0.25, 0.75, 0.266], ["Ge", 0.5, 0.0, 0.266], ["Ge", 0.75, 0.25, 0.266], ["Ge", 0.5, 0.5, 0.266], ["Ge", 0.75, 0.75, 0.266], ["Ge", 0.125, 0.375, 0.2217], ["Ge", 0.375, 0.125, 0.2217], ["Ge", 0.125, 0.875, 0.2217], ["Ge", 0.375, 0.625, 0.2217], ["Ge", 0.625, 0.375, 0.2217], ["Ge", 0.875, 0.125, 0.2217], ["Ge", 0.625, 0.875, 0.2217], ["Ge", 0.875, 0.625, 0.2217], ["Ge", 0.0, 0.25, 0.1773], ["Ge", 0.25, 0.0, 0.1773], ["Ge", 0.0, 0.75, 0.1773], ["Ge", 0.25, 0.5, 0.1773], ["Ge", 0.5, 0.25, 0.1773], ["Ge", 0.75, 0.0, 0.1773], ["Ge", 0.5, 0.75, 0.1773], ["Ge", 0.75, 0.5, 0.1773], ["Ge", 0.125, 0.125, 0.133], ["Ge", 0.375, 0.375, 0.133], ["Ge", 0.125, 0.625, 0.133], ["Ge", 0.375, 0.875, 0.133], ["Ge", 0.625, 0.125, 0.133], ["Ge", 0.875, 0.375, 0.133], ["Ge", 0.625, 0.625, 0.133], ["Ge", 0.875, 0.875, 0.133], ["Ge", 0.0024, 0.0002, 0.0868], ["Ge", 0.25, 0.2508, 0.0869], ["Ge", 0.0013, 0.4986, 0.088], ["Ge", 0.2492, 0.751, 0.0875], ["Ge", 0.4965, 0.0042, 0.0925], ["Ge", 0.7507, 0.2547, 0.0897], ["Ge", 0.4996, 0.4995, 0.0876], ["Ge", 0.7524, 0.7507, 0.0889], ["Ge", 0.1248, 0.374, 0.0411], ["Ge", 0.3837, 0.1264, 0.0449], ["Ge", 0.1288, 0.8779, 0.0399], ["Ge", 0.3732, 0.6228, 0.043], ["Ge", 0.6316, 0.3798, 0.0435], ["Ge", 0.8782, 0.1346, 0.0455], ["Ge", 0.6233, 0.8845, 0.0509], ["Ge", 0.8821, 0.6312, 0.044], ["Ge", 0.9746, 0.2744, 0.9968], ["Ge", 0.2851, 0.9841, 0.9998], ["Ge", 0.028, 0.727, 0.9977], ["Ge", 0.2327, 0.515, 0.9978], ["Ge", 0.5351, 0.2255, 0.003], ["Ge", 0.7329, 0.0232, 0.0086], ["Ge", 0.4843, 0.7787, 0.0092], ["Ge", 0.7741, 0.4929, 0.0012], ["Ta", 0.0727, 0.7221, 0.5755], ["O", 0.8544, 0.003, 0.803], ["Ta", 0.8564, 0.8741, 0.9223], ["O", 0.6552, 0.1072, 0.8334], ["O", 0.03, 0.3951, 0.5928], ["O", 0.2826, 0.8974, 0.7588], ["O", 0.3759, 0.5191, 0.5621], ["O", 0.5027, 0.9632, 0.7831], ["O", 0.988, 0.6275, 0.5441], ["O", 0.3069, 0.3825, 0.8087], ["O", 0.1045, 0.2346, 0.7928], ["O", 0.3803, 0.4658, 0.4778], ["O", 0.97, 0.906, 0.8783], ["Ta", 0.9627, 0.297, 0.8898], ["Ta", 0.7418, 0.3759, 0.6021], ["Ta", 0.1059, 0.4491, 0.639], ["Ta", 0.4787, 0.6633, 0.6865], ["O", 0.8497, 0.0853, 0.6717], ["O", 0.593, 0.1057, 0.4406], ["O", 0.8761, 0.3875, 0.9826], ["O", 0.7561, 0.0103, 0.9047], ["O", 0.3384, 0.6983, 0.7164], ["Ta", 0.8839, 0.7697, 0.7374], ["O", 0.77, 0.2609, 0.8987], ["Ta", 0.2177, 0.7384, 0.7616], ["O", 0.2024, 0.0997, 0.8634], ["O", 0.8241, 0.3223, 0.6558], ["O", 0.1109, 0.3275, 0.8689], ["Ta", 0.173, 0.1289, 0.6667], ["O", 0.8254, 0.4176, 0.5552], ["O", 0.4929, 0.1489, 0.5318], ["O", 0.5097, 0.3215, 0.7455], ["O", 0.2304, 0.1049, 0.7208], ["O", 0.266, 0.0498, 0.9491], ["Ta", 0.6218, 0.6472, 0.922], ["Ta", 0.9016, 0.9417, 0.6375], ["O", 0.6417, 0.1257, 0.9796], ["O", 0.9835, 0.238, 0.5254], ["O", 0.2316, 0.708, 0.5471], ["O", 0.1484, 0.6156, 0.4633], ["O", 0.1142, 0.28, 0.6613], ["Ta", 0.9874, 0.3943, 0.5329], ["O", 0.7442, 0.9045, 0.6297], ["O", 0.3558, 0.5114, 0.8749], ["O", 0.9667, 0.8063, 0.6129], ["O", 0.2856, 0.4432, 0.953], ["Ta", 0.4154, 0.4187, 0.61], ["O", 0.9501, 0.4511, 0.4779], ["O", 0.1594, 0.1326, 0.5583], ["O", 0.5432, 0.7837, 0.6549], ["O", 0.0019, 0.2324, 0.944], ["Ta", 0.3195, 0.1632, 0.5416], ["O", 0.5842, 0.4124, 0.5945], ["O", 0.7192, 0.2142, 0.5895], ["O", 0.2328, 0.8687, 0.4775], ["O", 0.7532, 0.7606, 0.9081], ["O", 0.325, 0.9922, 0.5437], ["O", 0.914, 0.7707, 0.7975], ["O", 0.7365, 0.5555, 0.9535], ["O", 0.9732, 0.78, 0.9502], ["O", 0.928, 0.1923, 0.8459], ["O", 0.2947, 0.2307, 0.4897], ["O", 0.6968, 0.0999, 0.7458], ["O", 0.5109, 0.7366, 0.885], ["O", 0.4529, 0.5582, 0.6454], ["O", 0.5769, 0.7393, 0.9683], ["O", 0.6291, 0.1914, 0.6746], ["O", 0.3832, 0.8728, 0.9834], ["O", 0.1193, 0.1198, 0.4542], ["Ta", 0.0243, 0.0427, 0.5424], ["Ta", 0.3627, 0.0376, 0.7545], ["O", 0.3416, 0.2568, 0.8851], ["O", 0.2245, 0.5852, 0.7845], ["O", 0.8278, 0.624, 0.7203], ["Ta", 0.3579, 0.5404, 0.8185], ["O", 0.7039, 0.3829, 0.8074], ["O", 0.9139, 0.0364, 0.5845], ["O", 0.7459, 0.3838, 0.7247], ["O", 0.5106, 0.5239, 0.9358], ["O", 0.4453, 0.2978, 0.6509], ["O", 0.7675, 0.5267, 0.637], ["Ta", 0.2311, 0.2486, 0.8304], ["O", 0.6637, 0.9468, 0.5521], ["O", 0.4637, 0.2875, 0.9604], ["O", 0.5047, 0.0984, 0.9069], ["O", 0.0697, 0.7422, 0.7382], ["O", 0.0687, 0.0047, 0.788], ["O", 0.6847, 0.7048, 0.58], ["O", 0.3813, 0.9435, 0.8659], ["Ta", 0.2818, 0.5531, 0.5169], ["O", 0.3495, 0.2909, 0.5764], ["O", 0.9148, 0.8656, 0.6934], ["Ta", 0.9661, 0.1387, 0.7913], ["O", 0.3117, 0.1055, 0.6369], ["O", 0.336, 0.1461, 0.7979], ["Ta", 0.7735, 0.1944, 0.7015], ["Ta", 0.6843, 0.9798, 0.7863], ["O", 0.6033, 0.6018, 0.4668], ["Ta", 0.4814, 0.8331, 0.8397], ["O", 0.6686, 0.5602, 0.8708], ["Ta", 0.6147, 0.8297, 0.5969], ["Ta", 0.8345, 0.4819, 0.6862], ["O", 0.7258, 0.1706, 0.5053], ["Ta", 0.48, 0.1368, 0.6543], ["O", 0.4546, 0.0506, 0.7049], ["Ta", 0.7118, 0.4065, 0.8643], ["O", 0.1485, 0.7942, 0.8169], ["O", 0.7404, 0.8521, 0.7517], ["O", 0.3896, 0.7218, 0.8093], ["O", 0.9037, 0.208, 0.7446], ["O", 0.4763, 0.9064, 0.4851], ["Ta", 0.6385, 0.1075, 0.553], ["O", 0.5094, 0.5174, 0.7996], ["O", 0.1552, 0.4478, 0.524], ["O", 0.1292, 0.6197, 0.9792], ["O", 0.9982, 0.4817, 0.6848], ["O", 0.4627, 0.8054, 0.5666], ["O", 0.5418, 0.0634, 0.6077], ["O", 0.5798, 0.5722, 0.7205], ["Ta", 0.6596, 0.1329, 0.8892], ["Ta", 0.3588, 0.8434, 0.5228], ["O", 0.0841, 0.8942, 0.5523], ["O", 0.1098, 0.6102, 0.6192], ["O", 0.8831, 0.4351, 0.8764], ["Ta", 0.3359, 0.0816, 0.8974], ["O", 0.8223, 0.9339, 0.977], ["O", 0.3585, 0.6895, 0.4851], ["Ta", 0.6044, 0.4339, 0.7586], ["O", 0.5669, 0.3393, 0.8844], ["O", 0.9534, 0.9955, 0.4901], ["O", 0.067, 0.016, 0.6512], ["Ta", 0.4163, 0.3969, 0.918], ["O", 0.2676, 0.4435, 0.6383], ["O", 0.6419, 0.8634, 0.8313], ["Ta", 0.0117, 0.8804, 0.8222]]}, "definitions": "The barrier for holes is the channel's valence edge less the insulator's, and that for electrons is the insulator's conduction edge less the channel's. By our own rule, the glass's valence edge passes over one filled level for every 20 anions, which in oxides usually puts it 0.2 to 0.7 eV under the highest, and with nitrogen can put it further. Its conduction edge passes over up to as many empty levels that are spread over fewer than ten atoms.", "run_times": ["r²SCAN and HSE06 on the channel's crystal in our DFT code (8 atoms): 44 s on 16 vCPUs (Intel Xeon).", "melt, quench and vibrations of the glass with PET-MAD, 6 runs (98 atoms): 900 to 1,981 s each on 4 vCPUs (AMD EPYC, Intel Xeon).", "r²SCAN relaxation of the glass in our DFT code, 6 runs (98 atoms): 135 to 507 s each on 16 vCPUs (AMD EPYC, Intel Xeon).", "levels of the glass in our DFT code, once with HSE06 and twice with dielectric-dependent PBE0, 6 runs (98 atoms): 205 to 414 s each on 16 vCPUs (AMD EPYC).", "melt and quench of the insulator on the channel with PET-MAD, 10 runs (223 atoms): 546 to 2,212 s each on 16 vCPUs (AMD EPYC, Intel Xeon).", "r²SCAN relaxation of the stack in our DFT code, 10 runs (223 atoms): 285 to 540 s each on 16 vCPUs (AMD EPYC, Intel Xeon)."]}